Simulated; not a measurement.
{"film": "amorphous InGaZnO₄ of low density (5.24 g/cm³)", "defect": "an oxygen vacancy", "method": "Plane-wave PAW DFT in VASP 6.6.1, with the potentials In_d, Ga_d_GW, Zn, O and H, at 450 eV, in a periodic amorphous cell of about 72 metal atoms, made self-consistent at the one k-point (¼, ¼, ¼). Each run begins with a rough one in PBEsol, which in a charged cell gives a BRMIX warning, as it starts from neutral atoms. Every run is a single point at a structure that r²SCAN relaxed in our DFT code, in a cell that a learned potential had quenched. A defect's structure is a minimum from a search about one site. It needn't be the lowest there, nor its charge the stable one. The cell has one defect for about 100 O, and a uniform background cancels any charge. Its O are matched to the perfect film's by the least movement, which also names any vacant site, and a distance from the defect is from the nearest of that site and its H. r²SCAN and LAK are meta-GGAs, and HSE06 is a screened hybrid. A quadrupole coupling, as NMR sees it, is C_Q = eQV_zz/h, where V_zz is the largest principal value in size of the electric field gradient at the nucleus, with the atoms at rest and no spin. η is that tensor's asymmetry, from 0 to 1, and near 1 the sign of C_Q means little. Q is 2.85783 for ²H, −25.58 for ¹⁷O, 772 for ¹¹⁵In, 107 for ⁷¹Ga and 122 for ⁶⁷Zn, in mb (Pyykkö, Mol. Phys. 116, 1328, 2018), the last good to 8%. The cores are frozen, so their polarisation is left out. The atoms described are any H, any hydroxyl's O, the nearest metal to any H on metal and, where electrons are trapped, the nearby metal or pair of metals whose spheres gain most s electrons in r²SCAN. Beside an H, those must also match the metals that hold the electrons in our DFT code. If that leaves no O or no metal, the most changed one is added, which is that within 4 Å whose 1s level the defect moves most, up or down. In, Ga and Zn count as bonded to O within 2.65, 2.35 and 2.5 Å, and to H within 2.45, 2.2 and 2.25, and H to O within 1.3.", "film's_making": "The film is modelled by 8 cubic, periodic and stoichiometric cells of 168 atoms, with no surface and no hydrogen of their own. A learned potential cooled each from a melt, at 10 K/ps from 1,900 to 700 K, in a swollen box that it then released, which left it less dense, with wider voids. r²SCAN relaxed the cells to zero pressure, though a cube keeps a shear stress of about 1 GPa, and aged them: it put a vacancy (neutral, and +2) or a proton at each O, or a hydride beside each metal atom, relaxed, undid that and relaxed again, and kept any form that was over 0.04 eV lower with no O–O or metal–metal bond. A wider search can still find lower ones. A sputtered or ALD film isn't made so, and its structure may differ.", "known_errors": "Against PySCF's r²SCAN with all electrons in 11 small molecules, the gradients at In, Ga and Zn were on average 10 to 12% too small with the usual potentials, and 2 to 4% with semicore ones, which free the next s and p shells. With either they were about 4% too small at O, and 3% too large at H. In four cells of amorphous InGaZnO₄, semicore potentials raised In's by 10%, Ga's by 9% and Zn's by 4%. No value here is corrected for that. In five defects' cells with the usual potentials, a cutoff of 600 eV or four k-points moved an element's in r²SCAN by under 1% on average. No larger cell was tried, and no second code has repeated a film.", "lab_check": "Against seven measured couplings of Zn, Ga and O in crystalline oxides and hydroxides, r²SCAN's median miss was 20%, which misses our bar of 15%, LAK's 20% and HSE06's 18%. r²SCAN's were 20 to 26% too small at three Ga, 43% at the one Zn, and up to 17% too large at three O. With semicore potentials, which we tried afterwards, its median miss was 18%. We found none at In or H, or in a film.", "series": "Quadrupole couplings: oxygen vacancies in amorphous InGaZnO₄ of low density (5.24 g/cm³)", "cell": {"name": "cell 4, site 124", "atoms_with_no_defect": "In24 Ga24 Zn24 O96", "side_Å": 13.5, "film's_density_g/cm³": 5.24}, "charge": "0", "metals_about_the_vacant_site_in_the_perfect_film": "In2Zn2", "atoms_within_4_Å_of_the_defect_or_described_below,_by_their_numbers_in_this_cell,_xyz_in_Å": "the vacant site: 0.00 0.00 0.00; In 1: 0.97 -0.69 0.84; Zn 51: 0.49 2.09 0.79; In 0: -2.10 0.00 1.03; O 77: -1.28 1.96 1.63; O 132: -0.53 -1.17 2.58; O 166: 0.73 -2.81 0.71; O 131: -2.16 -2.14 0.64; O 97: 2.15 2.32 -0.32; Zn 52: 0.24 -1.38 -3.03; O 157: -3.29 0.42 -0.65; O 78: 3.03 -0.68 1.36; Ga 40: -0.81 -2.83 1.70; O 136: 1.34 0.13 -3.15; O 162: -1.71 -1.28 -2.78; In 2: 2.73 1.31 -2.06; Ga 24: -2.77 0.16 -2.39; O 134: 1.87 2.21 2.31; O 83: 2.90 -1.93 -1.40; O 161: -0.06 3.96 0.08; In 6: 3.54 1.40 1.13", "nuclei": [{"nucleus": "¹⁷O of atom 78", "is": "the most changed O within 4 Å", "neighbours_(and_how_many_O_each_metal_has)": "Ga at 1.89 Å (4 O), In at 2.12 Å (3 O), In at 2.15 Å (5 O)", "from_the_defect_Å": 3.39, "in_the_perfect_film": "Ga at 1.93 Å (4 O), In at 2.10 Å (5 O), Zn at 2.23 Å (4 O), In at 2.28 Å (5 O)", "moved_from_there_Å": 0.46, "in_the_perfect_film_in_r²SCAN": {"C_Q_MHz": -1.64, "η": 0.08}, "C_Q_MHz": {"r²SCAN": 2.65, "LAK": 2.45, "HSE06": 2.71}, "η": {"r²SCAN": 0.36, "LAK": 0.34, "HSE06": 0.34}}, {"nucleus": "¹¹⁵In of atom 1", "is": "a metal with a share of the trapped electrons", "neighbours": "O at 2.12, 2.14 and 2.34 Å; nearest metal Zn at 2.82 Å", "from_the_defect_Å": 1.46, "in_the_perfect_film": "O at 2.10, 2.11, 2.14, 2.18 and 2.23 Å; nearest metal Ga at 2.89 Å", "moved_from_there_Å": 0.82, "s_electrons_gained_in_r²SCAN": 0.23, "in_the_perfect_film_in_r²SCAN": {"C_Q_MHz": 315, "η": 0.44}, "C_Q_MHz": {"r²SCAN": 400, "LAK": 397, "HSE06": 419}, "η": {"r²SCAN": 0.64, "LAK": 0.69, "HSE06": 0.68}}], "other_atoms_within_4_Å": {"columns": "the atom (and its neighbours), its distance from the defect in Å, C_Q in MHz in the perfect film in r²SCAN, the same here in r²SCAN, LAK and HSE06, and η here in r²SCAN", "rows": ["Zn 51 (4 O, was 5 O) 2.29 22.3 -23.9 -24.2 -24.8 0.77", "In 0 (5 O, was 6 O) 2.34 -118 -129 -127 -136 0.56", "O 77 (In3Zn) 2.85 3.12 2.70 2.33 2.93 0.27", "O 132 (In2Ga2) 2.88 2.54 2.90 2.66 3.01 0.89", "O 166 (In2Ga) 2.99 5.32 5.34 4.95 5.56 0.57", "O 131 (In2Ga) 3.11 5.23 5.16 4.71 5.44 0.20", "O 97 (In2Zn2) 3.19 -2.12 -2.02 -1.81 -2.17 0.34", "Zn 52 (4 O) 3.34 14.0 -28.9 -29.2 -30.6 0.94", "O 157 (InGaZn) 3.38 5.85 6.05 5.55 6.28 0.09", "Ga 40 (4 O) 3.40 21.4 16.5 16.6 17.1 0.72", "O 136 (InZn3) 3.43 2.26 3.62 3.36 3.74 0.65", "O 162 (GaZn3) 3.51 -2.92 -3.26 -3.03 -3.43 0.08", "In 2 (5 O) 3.66 167 185 180 194 0.84", "Ga 24 (4 O) 3.66 14.0 16.2 16.2 16.8 0.61", "O 134 (In2GaZn) 3.71 1.98 -1.58 -1.46 -1.67 0.94", "O 83 (InGaZn) 3.76 4.73 4.72 4.33 4.89 0.46", "O 161 (In2Zn2) 3.96 3.50 4.31 3.84 4.57 0.37", "In 6 (5 O) 3.97 -244 -262 -258 -278 0.55"]}, "run_times": ["r²SCAN ground state, with core levels and field gradients, in VASP, 2 runs (167 to 168 atoms): 655 to 915 s each on 16 vCPUs (AMD EPYC, Intel Xeon).", "LAK ground state, with core levels and field gradients, in VASP (167 atoms): 953 s on 16 vCPUs (AMD EPYC).", "HSE06 ground state, with core levels and field gradients, in VASP (167 atoms): 3,053 s on 16 vCPUs (AMD EPYC)."]}